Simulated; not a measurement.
{"formula": "MgZnSi2As4", "space_group": "I-4", "property": "Bader charges", "method": {"name": "r²SCAN, with Bader's analysis of the density", "program": "our DFT code", "known_error": "In our tests on over 100 crystals, our DFT code's and VASP's mean charges of an element differed by 0.01 e in the median, and by about 0.3 e at most, in perchlorates, where our DFT code's match a calculation with all the electrons."}, "notes": ["Sites are numbered by element in the order of the structure's list, and are given only where an element's atoms differ by 0.05 e or more.", "A Bader charge is not an oxidation state: in a salt it's usually smaller, and in an alloy it also counts how the atoms share the space.", "Our own script averages the atoms' charges, and gives any maximum of the density on a bond between two like atoms of a non-metal or metalloid to those atoms.", "The remaining notes are on the crystal's structure and ground state.", "The gap in r²SCAN is typically 20 to 30% too narrow, by our tests."], "values": {"mean_charges_e": {"Mg": 1.6, "Zn": 0.6, "Si": 1.34, "As": -1.22}, "charges_of_unlike_sites_e": {"Si1": 1.38, "Si2": 1.3}, "mean_basin_volumes_Å3": {"Mg": 6.9, "Zn": 16.2, "Si": 13.6, "As": 32.3}}, "structure": {"cell": {"a": 5.741, "c": 10.894}, "sites": [["Mg", "2a", 0, 0, 0], ["Zn", "2c", 0, 0.5, 0.25], ["Si", "2b", 0, 0, 0.5], ["Si", "2d", 0, 0.5, 0.75], ["As", "8g", 0.2253, 0.2425, 0.6283]], "relaxed_in": "r²SCAN", "starting_structure": "a calculated one from the Open Quantum Materials Database"}, "ground_state": {"method": "r²SCAN", "program": "our DFT code", "energy_above_hull_meV_per_atom": 14, "magnetic_order": "none"}, "run_times": {"this_property": ["Our DFT code, r²SCAN single point with Bader charges (8 atoms, 200 k-points): 15 s on 4 vCPUs (AMD EPYC)."]}}